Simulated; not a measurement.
{"formula": "GaAlP2", "space_group": "P-4m2", "property": "second-order optical susceptibility", "method": {"name": "r²SCAN perturbation theory to third order, for the electrons at low frequency with the ions held", "program": "The DFT code, with our own scripts for the figures over directions", "known_error": "In our tests on 17 crystals with gaps over 1.5 eV in r²SCAN, a main entry was typically 15% from the one measured with infrared light and at worst 3 times it, in NaNO₂, and small entries were far rougher."}, "notes": ["The response has local fields but no excitons, and keeps r²SCAN's own gap, which is about 1.9 eV on its k-mesh, though a mesh can miss the band edges.", "d is half of χ⁽²⁾, in Voigt's notation with x, y and z along a, b and c. Symmetry, and Kleinman's at low frequency, gives the entries that aren't listed, and all change sign in the inverted crystal.", "A powder's d is Kurtz and Perry's root mean square over orientations, which ignores phase matching. The largest d is a size, without its sign.", "A direction in square brackets is a lattice vector's.", "The remaining notes are on the crystal's structure and ground state.", "The gap in r²SCAN is typically 20 to 30% too narrow, by our tests."], "structure": {"cell": {"a": 3.867, "c": 5.464}, "sites": [["Ga", "1a", 0, 0, 0], ["Al", "1c", 0.5, 0.5, 0.5], ["P", "2g", 0, 0.5, 0.2501]], "relaxed_in": "r²SCAN", "starting_structure": "a calculated one from the Materials Project"}, "values": {"powder_d_pm_per_V": 23.9, "largest_d_with_pump_and_harmonic_polarised_alike_pm_per_V": 32.7, "light_polarised_for_that_d": "along [201]", "d_pm_per_V": {"d31": -28.3}, "refractive_indices_for_light_polarised": {"across c": 2.887, "along c": 2.884}, "miller_ratio_pm_per_V": 0.061}, "ground_state": {"method": "r²SCAN", "program": "dft", "energy_above_hull_meV_per_atom": 4, "magnetic_order": "none"}, "notes_on_the_results": {"notes": ["Miller's ratio is the powder's d over the cube of the mean linear susceptibility. The run bounds its own numerical error at 0.03 pm/V in an entry of d."]}, "run_times": {"this_property": ["r²SCAN DFPT Raman tensors and χ⁽²⁾ with their ground state (4 atoms, 180 k-points, 968-point k-mesh for the density and further k-points of its own for the field's response): 50 s on 16 vCPUs (AMD EPYC)."]}}